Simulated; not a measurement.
{"formula": "MgIr2Al", "space_group": "P4/mmm", "property": "electric field gradients and quadrupole couplings", "method": {"name": "r²SCAN", "program": "dft", "known_error": "These runs use's own PAW data, which differ from the ground state's."}, "notes": ["The gradients are for atoms at rest. Vzz is the tensor's principal value of largest size. A coupling is the size of eQVzz/h, for the isotope's tabulated quadrupole moment Q (Stone, IAEA, INDC(NDS)-0833, 2021).", "Spin–orbit coupling is left out, which can move the gradients at and beside Ir. In our tests it moved some heavy elements' by next to nothing, and Bi's in Bi₂Se₃ by over half."], "caution": "Some of these results are doubtful; see the notes after them.", "structure": {"cell": {"a": 3.021, "c": 6.141}, "sites": [["Mg", "1a", 0, 0, 0], ["Ir", "2h", 0.5, 0.5, 0.2642], ["Al", "1b", 0, 0, 0.5]], "relaxed_in": "r²SCAN", "starting_structure": "a calculated one from the Open Quantum Materials Database"}, "values": {"sites": {"Mg": {"Vzz_1e21_V_per_m2": 0.29, "asymmetry": 0.0, "isotope": "25Mg", "quadrupole_coupling_size_MHz": 1.37, "highest_NQR_line_MHz": 0.412}, "Ir": {"Vzz_1e21_V_per_m2": 2.34, "asymmetry": 0.0, "Vzz_axis": "along c", "isotope": "191Ir", "quadrupole_coupling_size_MHz": 46.2, "highest_NQR_line_MHz": 23.1}, "Al": {"Vzz_1e21_V_per_m2": -0.46, "asymmetry": 0.0, "isotope": "27Al", "quadrupole_coupling_size_MHz": 1.63, "highest_NQR_line_MHz": 0.488}}}, "ground_state": {"method": "r²SCAN", "program": "dft", "energy_above_hull_meV_per_atom": 2, "magnetic_order": "none"}, "notes_on_the_results": {"notes": ["At Ir, a coarser mesh of k-points changes the gradient by 5%.", "By Löwdin's projections in the DFT code, Ir's d orbitals hold 8.37 electrons, and dxy + dx²−y² − (dxz + dyz)/2 − dz² is −0.03, with z along the axis of Vzz. These counts move charge from anions to cations, so they compare only between sites with like neighbours, and to about 0.03 electron. A positive imbalance makes Vzz more positive, but uneven p orbitals, which aren't counted, often outweigh it.", "The gradient at Ir is less sure than the known error says.", "At Mg and Al, a coarser mesh of k-points may change the gradient by up to a quarter, or by 0.04 × 10²¹ V/m² where it is small."]}, "run_times": {"this_property": ["r²SCAN single point with electric field gradients (4 atoms, 17,576 k-points): 40 s on 4 vCPUs (Intel Xeon).", "r²SCAN single point with electric field gradients on a coarser k-mesh as a check (4 atoms, 7,056 k-points): 51 s on 4 vCPUs (Intel Xeon).", "r²SCAN single point (4 atoms, 3,872 k-points): 16 s on 4 vCPUs (AMD EPYC).", "Together these used 7.1 vCPU-minutes."]}}